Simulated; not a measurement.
{"formula": "ZrGeTe4", "space_group": "Cmc2_1", "property": "formation and cohesive energy", "units": {"formation energy": "eV per atom", "cohesive energy": "eV per atom"}, "notes": ["The measured volume is a single paper's, mostly at room temperature, and other papers' can differ from it by 1 or 2%.", "These energies are for 0 K, without zero-point motion, and without spin–orbit coupling unless their method names it.", "The starting structure is a measured one from the Crystallography Open Database, with 12 atoms in the primitive cell.", "A method without structure_from relaxed the crystal itself. Its time sums all of its runs on this crystal, with any search of magnetic orders. A method with structure_from starts from that ground state, whose runs its time leaves out, and so does one with relaxed_again_from, which then relaxes the crystal by its own method. Runs on elements and free atoms, which many crystals share, are mostly left out too. Machines differ, so like runs' times can differ severalfold. K-points are counted before symmetry."], "caution": "Some of these results are doubtful; see the notes after them.", "calculated": {"the local density approximation": [{"method": "LDA", "program": "our DFT code", "notes": ["Its PAW files were made for PBE, and in tests two programs' LDA formation energies typically differed by 0.01 eV per atom, and by 0.02 in oxides."], "values": {"formation energy": -0.52}, "volume_above_measured_percent": -4.6, "vCPU_hours": 0.48, "longest_run": "Our DFT code, LDA relaxation (12 atoms, 81 k-points, 9 steps): 54 s on 4 vCPUs (AMD EPYC)"}], "GGAs": [{"method": "BLYP", "program": "our DFT code", "caution": "Some of these results are doubtful; see the notes after them.", "values": {"formation energy": -0.519}, "volume_above_measured_percent": 118.7, "vCPU_hours": 1.4, "longest_run": "Our DFT code, BLYP relaxation (12 atoms, 81 k-points, 29 steps): 5.1 min on 4 vCPUs (AMD EPYC)"}, {"method": "PBE", "program": "VASP 6.6.1", "values": {"formation energy": -0.521}, "volume_above_measured_percent": 10.9}, {"method": "PBE", "program": "our DFT code", "values": {"formation energy": -0.523}, "volume_above_measured_percent": 10.9, "vCPU_hours": 0.46, "longest_run": "Our DFT code, PBE single point (12 atoms, 160 k-points): 52 s on 4 vCPUs (Intel Xeon)"}, {"method": "PBEsol", "program": "our DFT code", "values": {"formation energy": -0.524}, "volume_above_measured_percent": -1.3, "vCPU_hours": 0.44, "longest_run": "Our DFT code, PBEsol single point (12 atoms, 160 k-points): 48 s on 4 vCPUs (Intel Xeon)"}, {"method": "PBEsol", "program": "VASP 6.6.1", "values": {"formation energy": -0.52}, "volume_above_measured_percent": -1.4}, {"method": "revPBE", "program": "our DFT code", "caution": "Some of these results are doubtful; see the notes after them.", "values": {"formation energy": -0.544}, "volume_above_measured_percent": 54.1, "vCPU_hours": 0.7, "longest_run": "Our DFT code, revPBE relaxation (12 atoms, 81 k-points, 17 steps): 2.4 min on 4 vCPUs (AMD EPYC)"}, {"method": "RPBE", "program": "our DFT code", "caution": "Some of these results are doubtful; see the notes after them.", "values": {"formation energy": -0.532}, "volume_above_measured_percent": 43.4, "vCPU_hours": 0.7, "longest_run": "Our DFT code, RPBE relaxation (12 atoms, 81 k-points, 12 steps): 94 s on 4 vCPUs (AMD EPYC)"}], "GGAs with dispersion forces": [{"method": "BEEF-vdW", "program": "VASP 6.6.1", "values": {"formation energy": -0.506}, "volume_above_measured_percent": 10.8}, {"method": "optB86b-vdW", "program": "VASP 6.6.1", "values": {"formation energy": -0.522}, "volume_above_measured_percent": 1.6}, {"method": "optB88-vdW", "program": "VASP 6.6.1", "values": {"formation energy": -0.52}, "volume_above_measured_percent": 5.0}, {"method": "PBE+D3", "program": "our DFT code", "values": {"formation energy": -0.519}, "volume_above_measured_percent": -2.4, "vCPU_hours": 0.4, "longest_run": "Our DFT code, PBE+D3 relaxation (12 atoms, 81 k-points, 9 steps): 37 s on 4 vCPUs (AMD EPYC)"}, {"method": "rev-vdW-DF2", "program": "VASP 6.6.1", "values": {"formation energy": -0.517}, "volume_above_measured_percent": 1.9}, {"method": "revPBE+D3", "program": "our DFT code", "values": {"formation energy": -0.525}, "volume_above_measured_percent": -6.1, "vCPU_hours": 0.7, "longest_run": "Our DFT code, revPBE+D3 relaxation (12 atoms, 81 k-points, 10 steps): 85 s on 4 vCPUs (Intel Xeon)"}, {"method": "rVV10", "program": "VASP 6.6.1", "values": {"formation energy": -0.47}, "volume_above_measured_percent": 7.1}, {"method": "vdW-DF-cx", "program": "VASP 6.6.1", "values": {"formation energy": -0.525}, "volume_above_measured_percent": -1.3}, {"method": "vdW-DF2", "program": "VASP 6.6.1", "values": {"formation energy": -0.471}, "volume_above_measured_percent": 20.0}, {"method": "vdW-DF3-opt2", "program": "VASP 6.6.1", "values": {"formation energy": -0.517}, "volume_above_measured_percent": 1.0}], "meta-GGAs": [{"method": "LAK", "program": "VASP 6.6.1", "values": {"formation energy": -0.524}, "volume_above_measured_percent": 15.6}, {"method": "MS2", "program": "VASP 6.6.1", "values": {"formation energy": -0.563}, "volume_above_measured_percent": 2.3}, {"method": "OFR2", "program": "VASP 6.6.1", "notes": ["In our tests this functional took one or more elements, which it isn't run on, to energies that seem too low by over 0.1 eV per atom. A compound could do the same."], "values": {"formation energy": -0.567}, "volume_above_measured_percent": 1.6}, {"method": "revTPSS", "program": "VASP 6.6.1", "notes": ["In our tests this functional took one or more elements, which it isn't run on, to energies that seem too low by over 0.1 eV per atom. A compound could do the same."], "values": {"formation energy": -0.578}, "volume_above_measured_percent": 1.5}, {"method": "r²SCAN", "program": "our DFT code", "values": {"formation energy": -0.601, "cohesive energy": 3.71}, "volume_above_measured_percent": 8.3, "vCPU_hours": 0.43, "longest_run": "Our DFT code, r²SCAN single point (12 atoms, 48 k-points, spin-polarised): 27 s on 4 vCPUs (AMD EPYC)"}, {"method": "r²SCAN", "program": "VASP 6.6.1", "values": {"formation energy": -0.601, "cohesive energy": 3.7}, "volume_above_measured_percent": 8.2}, {"method": "r²SCAN", "program": "ABINIT 10.8.3", "values": {"formation energy": -0.598}, "volume_above_measured_percent": 8.2}, {"method": "r²SCAN+D3", "program": "our DFT code", "values": {"formation energy": -0.599}, "volume_above_measured_percent": 2.8, "vCPU_hours": 0.59, "longest_run": "Our DFT code, r²SCAN+D3 single point (12 atoms, 160 k-points): 49 s on 4 vCPUs (Intel Xeon)"}, {"method": "r²SCAN+D4", "program": "our DFT code", "values": {"formation energy": -0.602}, "volume_above_measured_percent": 4.6, "vCPU_hours": 0.45, "H100_GPU_hours": 0.0011, "longest_run": "Our DFT code, r²SCAN+D4 relaxation (12 atoms, 81 k-points, 8 steps): 1.7 min on 4 vCPUs (Intel Xeon Platinum 8488C)"}, {"method": "r²SCAN+rVV10", "program": "our DFT code", "values": {"formation energy": -0.602, "cohesive energy": 3.94}, "volume_above_measured_percent": 3.1, "vCPU_hours": 0.53, "longest_run": "Our DFT code, r²SCAN+rVV10 single point (12 atoms, 48 k-points, spin-polarised): 26 s on 4 vCPUs (AMD EPYC)", "notes_on_the_results": {"notes": ["Its formation energy is from ω-Zr (space group P6/mmm, lower in r²SCAN+rVV10 than its usual form), Ge (space group Fd-3m) and trigonal Te (space group P3_121)."]}}, {"method": "r²SCAN-L", "program": "VASP 6.6.1", "notes": ["In our tests this functional took one or more elements, which it isn't run on, to energies that seem too low by over 0.1 eV per atom. A compound could do the same."], "values": {"formation energy": -0.579}, "volume_above_measured_percent": 8.3}, {"method": "SCAN", "program": "VASP 6.6.1", "values": {"formation energy": -0.561}, "volume_above_measured_percent": 5.6}, {"method": "r²SCAN+rVV10, corrected for spin–orbit coupling", "program": "our DFT code", "structure_from": "r²SCAN+rVV10", "spin_orbit_shift_from": {"formation energy": "r²SCAN+rVV10+SOC in our DFT code"}, "values": {"formation energy": -0.595}, "vCPU_hours": 0.12, "longest_run": "Our DFT code, r²SCAN+rVV10+SOC single point with band energies (12 atoms, 48 k-points, bands at 10 k-points): 28 s on 16 vCPUs (AMD EPYC)", "notes_on_the_results": {"notes": ["Its formation energy is from ω-Zr (space group P6/mmm, lower in r²SCAN+rVV10 than its usual form), Ge (space group Fd-3m) and trigonal Te (space group P3_121)."]}}, {"method": "r²SCAN, corrected for spin–orbit coupling", "program": "our DFT code", "structure_from": "r²SCAN", "spin_orbit_shift_from": {"formation energy": "r²SCAN+SOC in our DFT code"}, "values": {"formation energy": -0.593}, "vCPU_hours": 0.27, "longest_run": "Our DFT code, r²SCAN+SOC single point with band energies (12 atoms, 48 k-points, with a search for the band edges over many further k-points): 33 s on 16 vCPUs (AMD EPYC)"}], "hybrid functionals": [{"method": "B3LYP", "program": "our DFT code", "caution": "Some of these results are doubtful; see the notes after them.", "values": {"formation energy": -0.592}, "volume_above_measured_percent": 101.2, "vCPU_hours": 6.1, "longest_run": "Our DFT code, B3LYP relaxation (12 atoms, 24 k-points, 20 steps): 6.4 min on 16 vCPUs (AMD EPYC)"}, {"method": "HSE06", "program": "our DFT code", "values": {"formation energy": -0.631}, "volume_above_measured_percent": 9.1, "vCPU_hours": 1.5, "longest_run": "Our DFT code, HSE06 relaxation (12 atoms, 24 k-points, 7 steps): 68 s on 16 vCPUs (AMD EPYC)"}, {"method": "HSE06", "program": "VASP 6.6.1", "values": {"formation energy": -0.638}, "volume_above_measured_percent": 6.4}, {"method": "HSE06+D3", "program": "our DFT code", "values": {"formation energy": -0.628}, "volume_above_measured_percent": -6.1, "vCPU_hours": 1.6, "longest_run": "Our DFT code, HSE06+D3 relaxation (12 atoms, 24 k-points, 9 steps): 2.5 min on 16 vCPUs (Intel Xeon)"}, {"method": "HSEsol", "program": "our DFT code", "values": {"formation energy": -0.632}, "volume_above_measured_percent": 0.5, "vCPU_hours": 3.8, "longest_run": "Our DFT code, HSEsol relaxation (12 atoms, 24 k-points, 8 steps): 8.1 min on 16 vCPUs (AMD EPYC)"}, {"method": "PBE0", "program": "our DFT code", "values": {"formation energy": -0.639}, "volume_above_measured_percent": 8.7, "vCPU_hours": 2.1, "longest_run": "Our DFT code, PBE0 relaxation (12 atoms, 24 k-points, 7 steps): 2.8 min on 16 vCPUs (AMD EPYC)"}, {"method": "r²SCAN0", "program": "our DFT code", "values": {"formation energy": -0.673}, "volume_above_measured_percent": 7.5, "vCPU_hours": 1.8, "longest_run": "Our DFT code, r²SCAN0 relaxation (12 atoms, 24 k-points, 7 steps): 2.7 min on 16 vCPUs (AMD EPYC)"}, {"method": "r²SCANh", "program": "our DFT code", "values": {"formation energy": -0.633}, "volume_above_measured_percent": 8.0, "vCPU_hours": 1.4, "longest_run": "Our DFT code, r²SCANh relaxation (12 atoms, 24 k-points, 6 steps): 1.7 min on 16 vCPUs (AMD EPYC)"}, {"method": "HSE06, corrected for spin–orbit coupling", "program": "our DFT code", "structure_from": "HSE06", "spin_orbit_shift_from": {"formation energy": "r²SCAN+SOC in our DFT code"}, "values": {"formation energy": -0.624}, "vCPU_hours": 1.7, "longest_run": "Our DFT code, HSE06+SOC single point with band energies (12 atoms, 10 k-points, bands at 2 k-points): 2.5 min on 32 vCPUs (Intel Xeon)"}]}, "without_a_value": [{"methods": ["AM05 in VASP"], "why": "It gave no result. The electrons did not reach self-consistency."}], "notes_on_the_results": {"notes_on_several_methods": [{"methods": ["BLYP", "revPBE", "RPBE", "B3LYP"], "note": "Its relaxation moved far from the starting structure, so its bonding may differ from the real crystal's."}, {"methods": ["BLYP", "revPBE", "RPBE", "B3LYP"], "note": "Its layers, chains or molecules are all but unbound in this functional, so its volume probably depends on where the relaxation stopped."}, {"methods": ["r²SCAN", "r²SCAN, corrected for spin–orbit coupling"], "note": "Its formation energy is from ω-Zr (space group P6/mmm, lower in r²SCAN than its usual form), Ge (space group Fd-3m) and trigonal Te (space group P3_121)."}]}}